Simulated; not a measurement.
{"formula": "Hf2Cr3Si4", "space_group": "P2_1/c", "property": "relaxed structure and formation energy", "method": {"name": "r²SCAN", "program": "dft", "known_error": "On magnetic metals in our tests, it missed measured formation enthalpies by 0.08 eV per atom and volumes by 2% on average. Its competing phases and elements may have used any of our builds. Put on one zero, their energies agreed within 0.13 meV per atom in nine of ten, but about one magnetic run in fifty ended in another state."}, "notes": ["A learned potential took the relaxation's first steps, and DFT finished it. No distortion of lower symmetry was looked for, except any that an order of spins or orbitals brings, so the crystal may be unstable against one.", "The values with spin–orbit coupling rest on a further run, with no atom moved and the spins started along c. All the others leave it out.", "The hull is built from a list of measured and predicted phases of these elements, in the same method. Most of those were relaxed by a learned potential and then loosely by DFT, which in a few left the potential's cell as it was.", "In our tests the cohesive energies of 22 transition metals missed by 0.4 eV per atom on average, and a compound carries its elements' errors in proportion.", "The states at the Fermi level are averaged over about 0.1 eV.", "A label such as Cr1 counts that element's sites, in the structure's order.", "The formation energy is relative to hcp Hf, antiferromagnetic bcc Cr and diamond Si.", "Our list of phases has no other structure of this formula, so none was compared.", "r²SCAN puts the magnetic metals Cr, Fe and Co too low in energy beside many of their compounds, so one that has been made can seem unstable, most of all where that element is among its competing phases. In our tests, the formation energies of CoSb, Co₂P, Zr₂Co, HfCo₂, FeGe, FeSi and Cr₃Si lay about 0.1 to 0.2 eV per atom above measured ones, but those of Pt's alloys with Cr or Fe (CrPt₃, FePt, FePt₃ and Fe₃Pt) lay about as far below.", "r²SCAN can give a metal moments that are too large, or that the real one lacks, and can choose the wrong order."], "structure": {"cell": {"a": 6.49, "b": 6.48, "c": 6.437, "beta": 109.65}, "sites": [["Hf", "4e", 0.3093, 0.17, 0.439], ["Cr", "2a", 0, 0, 0], ["Cr", "4e", 0.2522, 0.6569, 0.2476], ["Si", "4e", 0.0074, 0.635, 0.8697], ["Si", "4e", 0.4117, 0.5476, 0.6359]], "relaxed_in": "r²SCAN", "before_relaxation": {"source": "a calculated one from the Alexandria database", "space_group": "P2_1/c", "cell": {"a": 6.483, "b": 6.504, "c": 6.409, "beta": 109.68}, "sites": [["Hf", "4e", 0.3096, 0.1696, 0.442], ["Cr", "2a", 0, 0, 0], ["Cr", "4e", 0.2559, 0.6557, 0.2483], ["Si", "4e", 0.0081, 0.6353, 0.868], ["Si", "4e", 0.4086, 0.5484, 0.6351]]}}, "values": {"formation_energy_eV_per_atom": -0.524, "energy_above_hull_meV_per_atom": 0, "cohesive_energy_eV_per_atom": 5.18, "band_gap_eV": 0.0, "states_at_fermi_level_per_eV_per_atom": 0.31, "unenhanced_sommerfeld_coefficient_mJ_per_K2_per_mol_of_atoms": 0.73, "density_g_per_cm3": 8.15, "volume_Å3_per_atom": 14.16, "magnetic_order": "antiferromagnetic", "kind_of_order_is_decided_in_this_method": true, "net_moment_μB_per_formula_unit": 0.0, "formation_energy_with_spin_orbit_eV_per_atom": -0.525, "band_gap_with_spin_orbit_eV": 0.0, "states_at_fermi_level_with_spin_orbit_per_eV_per_atom": 0.31, "dimensions_of_bonding": 3, "is_polar": false, "nearest_neighbours_Å": {"Cr–Si": 2.4, "Hf–Si": 2.65}, "neighbours": {"Hf": "7 Si at 2.65 to 2.84 Å, 8 Cr at 3.01 to 3.52 Å and 3 Hf (1 at 3.21 and 2 at 3.38 Å)", "Cr1": "6 Si (4 at 2.52 and 2 at 2.54 Å), 4 Cr (2 at 2.85 and 2 at 2.90 Å) and 4 Hf (2 at 3.05 and 2 at 3.07 Å)", "Cr2": "6 Si at 2.40 to 2.48 Å, 2 Cr at 2.85 and 2.90 Å and 6 Hf at 3.01 to 3.52 Å [2 more Cr at 3.44 Å]", "Si1": "5 Cr at 2.41 to 2.52 Å, 1 Si at 2.45 Å and 3 Hf (1 at 2.65, 1 at 2.71 and 1 at 2.74 Å)", "Si2": "4 Cr at 2.40 to 2.54 Å, 1 Si at 2.47 Å and 4 Hf (1 at 2.67, 2 at 2.73 and 1 at 2.84 Å)"}, "lowest_mixture_of_other_formulas": [{"formula": "Hf2Cr4Si5", "space_group": "Ibam", "share_of_atoms": 0.815, "formation_energy_eV_per_atom": -0.472, "structure_is_from": "the Materials Project"}, {"formula": "HfCrSi", "space_group": "Pnma", "share_of_atoms": 0.111, "formation_energy_eV_per_atom": -0.598, "structure_is_from": "the Materials Project"}, {"formula": "HfSi", "space_group": "Pnma", "share_of_atoms": 0.074, "formation_energy_eV_per_atom": -0.857, "structure_is_from": "the Materials Project"}], "energy_above_that_mixture_meV_per_atom": -10}, "run_times": {"relaxation_and_ground_state": ["The learned potential PET-OMat, first guess at the structure, which DFT may not use (18 atoms): 10 s on 4 vCPUs (AMD EPYC).", "r²SCAN single point (18 atoms, 36 k-points, spin-polarised): 22 s on 4 vCPUs (AMD EPYC).", "r²SCAN single point, 29 runs: from 9 s (18 atoms, 180 k-points, light settings) to 91 s (36 atoms, 96 k-points, spin-polarised, light settings) on 16 vCPUs (AMD EPYC), summing to 20 min.", "r²SCAN relaxation, 5 runs (spin-polarised): from 36 s (18 atoms, 150 k-points, 6 steps) to 2.2 min (36 atoms, 90 k-points, 7 steps) on 16 vCPUs (AMD EPYC), summing to 5.8 min.", "r²SCAN single point (18 atoms, 180 k-points, spin-polarised, light settings): 88 s on 16 vCPUs (AMD EPYC).", "r²SCAN single point, 2 runs (spin-polarised, light settings): 6.2 min (18 atoms, 180 k-points) and 6.5 min (36 atoms, 90 k-points) on 32 vCPUs (AMD EPYC).", "r²SCAN single point, with its SCF unconverged (36 atoms, 90 k-points, spin-polarised, light settings): 9.2 min on 16 vCPUs (AMD EPYC).", "r²SCAN single point with band energies (36 atoms, 180 k-points, bands at 148 k-points, spin-polarised): 2.1 min on 16 vCPUs (AMD EPYC).", "r²SCAN single point with density of states (36 atoms, 50 k-points, 400-point k-mesh for the density of states, spin-polarised): 1.9 min on 16 vCPUs (AMD EPYC).", "r²SCAN+SOC single point with density of states (36 atoms, 50 k-points, 400-point k-mesh for the density of states): 5.9 min on 16 vCPUs (AMD EPYC).", "Together these used 19 vCPU-hours."]}}